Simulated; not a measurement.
{"formula": "ZnGeP2", "space_group": "I-42d", "property": "the optical frequencies, with the atoms that move in each", "method": {"name": "lattice dynamics at Γ, starting from the crystal as relaxed in HSE06+D3", "program": "our DFT code", "run_in": "HSE06+D3", "as_run": ["Our DFT code calculated the vibrations at Γ by perturbation theory in HSE06+D3, for the relaxed crystal. The force constants come from a coarser k-mesh than usual, and are corrected by the change that r²SCAN shows between the two."], "in_general": "The harmonic frequencies at the zone centre of the primitive cell are calculated in the ground state's own method and magnetic order, for a metal or an insulator. They leave out the longitudinal shift, anharmonicity and the rest of the zone, so they can't show that a crystal is stable. Against 15 or more crystals' measurements, r²SCAN's and HSE06's highest frequency was typically 2 or 3% off, more if soft. Our DFT code gives the force constants, or VASP the forces on displaced atoms, from which our own scripts take them. The scripts impose the crystal's symmetry and the acoustic sum rule, and find the modes."}, "notes": ["Our DFT code calculated the vibrations at Γ by perturbation theory in HSE06+D3, for the relaxed crystal. The force constants come from a coarser k-mesh than usual, and are corrected by the change that r²SCAN shows between the two."], "structure": {"cell": {"a": 5.406, "c": 10.609}, "sites": [["Zn", "4a", 0, 0, 0], ["Ge", "4b", 0, 0, 0.5], ["P", "8d", 0.2562, 0.25, 0.125]], "relaxed_in": "HSE06+D3", "starting_structure": "a measured one from the Crystallography Open Database"}, "values": {"lowest_optical_vibration_at_Γ_in_cm⁻¹": 97, "highest_vibration_at_Γ_without_the_longitudinal_shift_in_cm⁻¹": 422}, "notes_on_the_results": {"notes": ["Optical vibrations at Γ in cm⁻¹, each with the element that has the largest share of its kinetic energy: 97 (×2, 60% Zn), 124 (48% Zn), 126 (65% Zn), 146 (×2, 53% Ge), 215 (×2, 54% Zn), 256 (65% Ge), 335 (100% P), 344 (100% P), 345 (×2, 79% P), 355 (75% P), 385 (100% P), 386 (×2, 71% P), 406 (×2, 75% P), 409 (85% P), 422 (81% P). In a polar crystal these are the transverse frequencies.", "Each element's frequency in cm⁻¹, if one of its atoms moved in every primitive cell, all in step, with the other atoms held, as a root mean square over sites and directions: Zn 185, Ge 237 and P 345. The root mean square of all the frequencies at Γ, with the three acoustic ones as zero, is 286 cm⁻¹."]}, "run_times": {"this_calculation": ["Our DFT code, HSE06+D3 DFPT Γ-point phonons with their ground state (8 atoms, 75 k-points): 6.7 min on 16 vCPUs (AMD EPYC).", "Our DFT code, r²SCAN DFPT Γ-point phonons with their ground state, 2 runs (8 atoms): 28 s (75 k-points) and 50 s (5×5×5 k-mesh) on 16 vCPUs (AMD EPYC).", "Together these used 2.1 vCPU-hours."]}}